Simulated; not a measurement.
{"formula": "Cs2Hg2Te2S", "space_group": "C2/m", "property": "spin–orbit splittings at the band edges", "method": {"name": "r²SCAN with spin–orbit coupling", "program": "dft", "known_error": "In our tests on 11 semiconductors with no atom heavier than tellurium, r²SCAN's split-off energies were typically 5% under the measured ones (in Carrier and Wei, arXiv:cond-mat/0403409), while its gaps are usually too narrow, and its spin splittings have had only one test against measurement (Sakano et al., arXiv:1205.3005)."}, "notes": ["The bands, and so the gap, were made self-consistent with spin–orbit coupling, with no atom moved.", "The crystal has an inversion, which with time reversal keeps every level twofold, so no band's spins are split.", "Coordinates of k are in the reciprocal axes of the conventional cell.", "The remaining notes are on the crystal's structure and ground state.", "Without spin–orbit coupling, a narrow gap in r²SCAN+rVV10 of a compound of Sb, Te, Hg or Tl can be too wide as well as too narrow."], "structure": {"cell": {"a": 14.773, "b": 4.686, "c": 8.94, "beta": 122.93}, "sites": [["Cs", "4i", 0.4473, 0, 0.69], ["Hg", "4i", 0.1941, 0, 0.094], ["Te", "4i", 0.1847, 0, 0.739], ["S", "2a", 0, 0, 0]], "relaxed_in": "r²SCAN+rVV10", "starting_structure": "a calculated one from the Alexandria database"}, "values": {"r²SCAN_gap_without_the_coupling_eV": 0.77, "r²SCAN_gap_with_the_coupling_eV": 0.67, "valence_top_at": "Γ", "conduction_bottom_at": "zone-boundary point k = (1, 0, 0)", "valence_split_off_energy_eV": 0.44, "valence_spin_splitting_meV": 0, "valence_spin_splitting_coefficient_α_eV_Å": 0, "conduction_spin_splitting_meV": 0, "conduction_spin_splitting_coefficient_α_eV_Å": 0}, "ground_state": {"method": "r²SCAN+rVV10", "program": "dft", "energy_above_hull_meV_per_atom": 21, "magnetic_order": "none"}, "notes_on_the_results": {"notes": ["Without the coupling, the valence edge at Γ has three levels within 215 meV. With it, the second pair of levels there lies 137 meV lower than the first, and the third 538 meV lower. That fits one threefold level which the crystal field has split, with a split-off energy of 444 meV, though the levels' orbitals weren't examined.", "Without the coupling, the conduction edge isn't a threefold level that lies clear of the other bands, so it gets no split-off energy."]}, "run_times": {"this_property": ["r²SCAN single point, 2 runs (7 atoms): 5 s (45 k-points) and 9 s (144 k-points) on 4 vCPUs (AMD EPYC).", "r²SCAN single point with band energies (7 atoms, 108 k-points, bands at 156 k-points): 14 s on 16 vCPUs (Intel Xeon).", "r²SCAN single point with band energies, 3 runs (7 atoms, 108 k-points): from 8 s (bands at 10 k-points) to 12 s (bands at 30 k-points) on 4 vCPUs (AMD EPYC), summing to 28 s.", "r²SCAN+SOC single point with band energies (7 atoms, 60 k-points, with a search for the band edges over many further k-points): 18 s on 16 vCPUs (Intel Xeon).", "Together these used 11 vCPU-minutes."]}}